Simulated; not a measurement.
{"formula": "InCr3S5", "space_group": "C2/m", "property": "band gap", "method": {"name": "HSE06, without phonons or spin–orbit coupling", "program": "dft", "known_error": "In our tests on 44 magnetic insulators of 3d metals, HSE06 missed the measured gap, mostly an edge of absorption, by 0.7 eV on average, and was usually too wide."}, "notes": ["Whether the gap is direct is judged in the zone of the magnetic cell, which is twice as large as the crystal's primitive cell and folds its bands.", "HSE06 can open a false gap in a magnetic chalcogenide, pnictide or intermetallic compound of V, Cr, Fe, Co or Ni that is really a metal, or make a real gap far too wide: in one of our tests three times the measured one.", "HSE06 with spin–orbit coupling isn't set up here for magnets.", "Spin–orbit coupling, which is left out, may change this gap.", "The remaining notes are on the crystal's structure and ground state.", "r²SCAN can choose the wrong magnetic order, or give one to a crystal that really has none."], "caution": "The crystal's structure or ground state is in some doubt; see the notes after the results.", "values": {"band_gap_eV": 1.68, "gap_type": "indirect", "least_direct_gap_eV": 1.86, "band_gap_with_spin_orbit_eV": null}, "structure": {"cell": {"a": 19.38, "b": 3.485, "c": 12.017, "beta": 121.88}, "sites": [["In", "4i", 0.2283, 0, 0.3116], ["Cr", "2a", 0, 0, 0], ["Cr", "2c", 0, 0, 0.5], ["Cr", "4i", 0.3362, 0, 0.1127], ["Cr", "4i", 0.4869, 0, 0.728], ["S", "4i", 0.0768, 0, 0.8939], ["S", "4i", 0.0899, 0, 0.4158], ["S", "4i", 0.2456, 0, 0.8821], ["S", "4i", 0.4195, 0, 0.8466], ["S", "4i", 0.4219, 0, 0.3503]], "relaxed_in": "r²SCAN", "starting_structure": "a guess, made by putting other elements into another crystal's structure, and relaxing or resizing it with learned potentials"}, "ground_state": {"method": "r²SCAN", "program": "dft", "energy_above_hull_meV_per_atom": 2, "band_gap_eV": 1.02, "magnetic_order": "antiferromagnetic"}, "notes_on_the_results": {"notes": ["The remaining notes are on the crystal's structure and ground state.", "In its magnetic order, a distortion shifts atoms by up to 0.04 Å, which is averaged out in the structure that is given."]}, "run_times": {"this_property": ["HSE06 single point with band energies (36 atoms, 12 k-points, bands at 7 k-points, spin-polarised): 2.8 min on 32 vCPUs (AMD EPYC)."]}}